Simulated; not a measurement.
{"formula": "CsV2Cl6", "space_group": "C2/m", "property": "relaxed structure and formation energy", "method": {"name": "r²SCAN+U+rVV10 (U = 1 eV on V)", "program": "dft", "known_error": "On oxides and halides with a U in our tests, it missed measured formation enthalpies by 0.03 eV per atom and volumes by 2% on average. Its competing phases and elements may have used any of our builds. Put on one zero, their energies agreed within 0.13 meV per atom in nine of ten, but about one magnetic run in fifty ended in another state."}, "notes": ["A learned potential took the relaxation's first steps, and DFT finished it. No distortion of lower symmetry was looked for, except any that an order of spins or orbitals brings, so the crystal may be unstable against one.", "The hull is built from a list of measured and predicted phases of these elements, in the same method. Most of those were relaxed by a learned potential and then loosely by DFT, which in a few left the potential's cell as it was.", "The energies of the metals with a U, and of O₂, F₂ and Cl₂, each have a shift that is fitted to measured formation enthalpies.", "A label such as Cl1 counts that element's sites, in the structure's order.", "The formation energy is relative to bcc Cs, V's fitted energy and Cl₂'s fitted energy.", "Our list of phases has no other structure of this formula, so none was compared.", "r²SCAN+U+rVV10 can choose the wrong magnetic order, or give one to a crystal that really has none.", "With a U, an order of the d orbitals can distort a crystal far more than it really does."], "caution": "Some of these results are doubtful; see the notes after them.", "values": {"formation_energy_eV_per_atom": -1.729, "energy_above_hull_meV_per_atom": 44, "band_gap_eV": 0.0, "states_at_fermi_level_per_eV_per_atom": 0.32, "unenhanced_sommerfeld_coefficient_mJ_per_K2_per_mol_of_atoms": 0.76, "density_g_per_cm3": 2.78, "volume_Å3_per_atom": 29.75, "magnetic_order": "ferromagnetic", "kind_of_order_is_decided_in_this_method": false, "net_moment_μB_per_formula_unit": 5.0, "dimensions_of_bonding": 3, "is_polar": false, "nearest_neighbours_Å": {"V–Cl": 2.43, "Cs–Cl": 3.41}, "neighbours": {"Cs": "6 Cl (4 at 3.41 and 2 at 3.42 Å)", "V": "6 Cl (4 at 2.43 and 2 at 2.44 Å) [VCl₆ octahedron, angles 83 to 96°]", "Cl1": "2 V at 2.43 Å (97° apart) and 1 Cs at 3.42 Å", "Cl2": "2 V at 2.43 and 2.44 Å (96° apart) and 1 Cs at 3.41 Å"}, "shortest_distances_of_other_pairs_Å": {"V–V": 3.63}, "lowest_mixture_of_other_formulas": [{"formula": "CsV4Cl11", "space_group": "Pmma", "share_of_atoms": 0.667, "formation_energy_eV_per_atom": -1.683, "structure_is_by_analogy": true}, {"formula": "Cs3V2Cl9", "space_group": "P6_3/mmc", "share_of_atoms": 0.194, "formation_energy_eV_per_atom": -1.935, "structure_is_from": "the Materials Project"}, {"formula": "CsVCl3", "space_group": "P6_3/mmc", "share_of_atoms": 0.139, "formation_energy_eV_per_atom": -1.98, "structure_is_from": "the Materials Project"}], "energy_above_that_mixture_meV_per_atom": 44}, "structure": {"cell": {"a": 6.28, "b": 10.922, "c": 7.808, "beta": 90.19}, "sites": [["Cs", "2a", 0, 0, 0], ["V", "4h", 0, 0.3335, 0.5], ["Cl", "4i", 0.3722, 0, 0.3203], ["Cl", "8j", 0.1814, 0.1818, 0.6762]], "relaxed_in": "r²SCAN+U+rVV10 (U = 1 eV on V)", "before_relaxation": {"source": "a calculated one from the Alexandria database", "space_group": "P-31m", "cell": {"a": 6.397, "c": 7.826}, "sites": [["Cs", "1a", 0, 0, 0], ["V", "2d", "1/3", "2/3", 0.5], ["Cl", "6k", 0.375, 0, 0.3238]]}}, "notes_on_the_results": {"notes": ["The states at the Fermi level are averaged over about 0.1 eV. Its bands overlap so little that this average may be what gives it most of them, so they and the Sommerfeld coefficient are only rough.", "The crystal's structure is within 0.1 Å of space group P-31m.", "The crystal's relaxation began in space group P-31m with 9 atoms in the primitive cell, and didn't keep that symmetry.", "Through its 6 Cl, V shares edges with 3 V. That count leaves out Cs.", "The magnetic order is undecided, since the lowest states are too close to rank with confidence.", "Occupations of the d shells' natural orbitals, out of 1 for each spin, with U = 1 eV on V: V, majority 0.99 × 2, 0.58, 0.22 × 2 and minority 0.17 × 2, 0.05 × 2, 0.04.", "The electrons with a U may settle in several states, and this is the lowest that a search found in this cell. The orbitals with a U have less symmetry than the starting structure, and the atoms were free to follow.", "Any gap is under 0.05 eV, as the valence and conduction bands touch or nearly do. They are at most 0.01 eV apart.", "The crystal comes out as a metal with its U, which suits insulators: a U favours moments, and an order of charges or orbitals that would open a gap can be missed."]}, "run_times": {"relaxation_and_ground_state": ["The learned potential PET-OMat, first guess at the structure, which DFT may not use (9 atoms): 8 s on 4 vCPUs (AMD EPYC).", "r²SCAN+U+rVV10 single point, 4 runs (9 atoms, spin-polarised): from 47 s to 1.9 min (both of those: 48 k-points) on 4 vCPUs (Intel Xeon), summing to 5.2 min.", "r²SCAN+U+rVV10 search for the lowest filling of the orbitals, 3 runs (9 atoms, 12 k-points, spin-polarised, light settings): 21 s to 2.9 min each on 4 vCPUs (Intel Xeon), summing to 5.8 min.", "r²SCAN+U+rVV10 single point, 7 runs (9 atoms): from 13 s (3×3×3 k-mesh, spin-polarised, light settings) to 36 s (48 k-points, spin-polarised) on 4 vCPUs (Intel Xeon), summing to 2.8 min.", "r²SCAN+U+rVV10 single point, 18 runs (spin-polarised): from 11 s (9 atoms, 144 k-points, light settings) to 2.2 min (36 atoms, 96 k-points) on 16 vCPUs (Intel Xeon), summing to 8.3 min.", "r²SCAN+U+rVV10 relaxation, 7 runs (spin-polarised): from 31 s (9 atoms, 144 k-points, 5 steps) to 5.0 min (36 atoms, 40 k-points, 6 steps) on 16 vCPUs (Intel Xeon), summing to 10 min.", "r²SCAN+U+rVV10 single point with band energies, 2 runs (9 atoms, 384 k-points, spin-polarised): 44 s (bands at 60 k-points) and 47 s (bands at 245 k-points) on 16 vCPUs (Intel Xeon).", "Together these used 6.2 vCPU-hours."]}}